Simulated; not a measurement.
{"formula": "C13H21NO2", "space_group": "P-1", "property": "electric field gradients and quadrupole couplings", "method": {"name": "r²SCAN+rVV10", "program": "dft", "known_error": "In our tests on 74 crystals, 83 quadrupole couplings of various elements lay typically 10% from the measured ones, and within 25% four times in five, though small ones can be far off."}, "notes": ["The gradients are for atoms at rest. Vzz is the tensor's principal value of largest size. A coupling is the size of eQVzz/h, for the isotope's tabulated quadrupole moment Q (Stone, IAEA, INDC(NDS)-0833, 2021). A site's number counts its element's sites in the structure's order.", "Our tests had no ²H, and no ¹⁴N in a molecule. Where water or a CH₃, NH₃ or NH₄ group turns, a measured coupling is an average, and can be far smaller.", "The remaining notes are on the crystal's structure and ground state.", "In a crystal of molecules, the gap in r²SCAN+rVV10 was typically 35 to 45% narrower than by G₀W₀ in our tests."], "caution": "Some of these results are doubtful; see the notes after them.", "values": {"sites": {"C1": {"Vzz_1e21_V_per_m2": -0.62, "asymmetry": 0.68}, "C2": {"Vzz_1e21_V_per_m2": 2.97, "asymmetry": 0.19}, "C3": {"Vzz_1e21_V_per_m2": -0.65, "asymmetry": 0.98}, "C4": {"Vzz_1e21_V_per_m2": 2.63, "asymmetry": 0.14}, "C5": {"Vzz_1e21_V_per_m2": -0.46, "asymmetry": 0.9}, "C6": {"Vzz_1e21_V_per_m2": 2.72, "asymmetry": 0.47}, "C7": {"Vzz_1e21_V_per_m2": -0.34, "asymmetry": 0.06}, "C8": {"Vzz_1e21_V_per_m2": 4.23, "asymmetry": 0.41}, "C9": {"Vzz_1e21_V_per_m2": 2.75, "asymmetry": 0.12}, "C10": {"Vzz_1e21_V_per_m2": 2.84, "asymmetry": 0.16}, "C11": {"Vzz_1e21_V_per_m2": 3.1, "asymmetry": 0.07}, "C12": {"Vzz_1e21_V_per_m2": 3.41, "asymmetry": 0.37}, "C13": {"Vzz_1e21_V_per_m2": 0.27, "asymmetry": 0.51}, "H1": {"Vzz_1e21_V_per_m2": 2.73, "asymmetry": 0.03, "isotope": "2H", "quadrupole_coupling_size_MHz": 0.189, "highest_NQR_line_MHz": 0.143}, "H2": {"Vzz_1e21_V_per_m2": 2.89, "asymmetry": 0.06, "isotope": "2H", "quadrupole_coupling_size_MHz": 0.2, "highest_NQR_line_MHz": 0.153}, "H3": {"Vzz_1e21_V_per_m2": 2.68, "asymmetry": 0.02, "isotope": "2H", "quadrupole_coupling_size_MHz": 0.185, "highest_NQR_line_MHz": 0.14}, "H4": {"Vzz_1e21_V_per_m2": 2.74, "asymmetry": 0.02, "isotope": "2H", "quadrupole_coupling_size_MHz": 0.189, "highest_NQR_line_MHz": 0.143}, "H5": {"Vzz_1e21_V_per_m2": 2.71, "asymmetry": 0.03, "isotope": "2H", "quadrupole_coupling_size_MHz": 0.187, "highest_NQR_line_MHz": 0.142}, "H6": {"Vzz_1e21_V_per_m2": 2.94, "asymmetry": 0.09, "isotope": "2H", "quadrupole_coupling_size_MHz": 0.203, "highest_NQR_line_MHz": 0.157}, "H7": {"Vzz_1e21_V_per_m2": 2.2, "asymmetry": 0.03, "isotope": "2H", "quadrupole_coupling_size_MHz": 0.152, "highest_NQR_line_MHz": 0.115}, "H8": {"Vzz_1e21_V_per_m2": 2.7, "asymmetry": 0.04, "isotope": "2H", "quadrupole_coupling_size_MHz": 0.187, "highest_NQR_line_MHz": 0.142}, "H9": {"Vzz_1e21_V_per_m2": 2.75, "asymmetry": 0.02, "isotope": "2H", "quadrupole_coupling_size_MHz": 0.19, "highest_NQR_line_MHz": 0.144}, "H10": {"Vzz_1e21_V_per_m2": 2.7, "asymmetry": 0.02, "isotope": "2H", "quadrupole_coupling_size_MHz": 0.186, "highest_NQR_line_MHz": 0.141}, "H11": {"Vzz_1e21_V_per_m2": 2.52, "asymmetry": 0.07, "isotope": "2H", "quadrupole_coupling_size_MHz": 0.174, "highest_NQR_line_MHz": 0.134}, "H12": {"Vzz_1e21_V_per_m2": 2.79, "asymmetry": 0.03, "isotope": "2H", "quadrupole_coupling_size_MHz": 0.193, "highest_NQR_line_MHz": 0.146}, "H13": {"Vzz_1e21_V_per_m2": 2.68, "asymmetry": 0.03, "isotope": "2H", "quadrupole_coupling_size_MHz": 0.185, "highest_NQR_line_MHz": 0.14}, "H14": {"Vzz_1e21_V_per_m2": 2.9, "asymmetry": 0.06, "isotope": "2H", "quadrupole_coupling_size_MHz": 0.2, "highest_NQR_line_MHz": 0.153}, "H15": {"Vzz_1e21_V_per_m2": 2.87, "asymmetry": 0.07, "isotope": "2H", "quadrupole_coupling_size_MHz": 0.198, "highest_NQR_line_MHz": 0.152}, "H16": {"Vzz_1e21_V_per_m2": 2.48, "asymmetry": 0.07, "isotope": "2H", "quadrupole_coupling_size_MHz": 0.171, "highest_NQR_line_MHz": 0.131}, "H17": {"Vzz_1e21_V_per_m2": 2.78, "asymmetry": 0.01, "isotope": "2H", "quadrupole_coupling_size_MHz": 0.192, "highest_NQR_line_MHz": 0.145}, "H18": {"Vzz_1e21_V_per_m2": 1.83, "asymmetry": 0.05, "isotope": "2H", "quadrupole_coupling_size_MHz": 0.127, "highest_NQR_line_MHz": 0.097}, "H19": {"Vzz_1e21_V_per_m2": 2.83, "asymmetry": 0.06, "isotope": "2H", "quadrupole_coupling_size_MHz": 0.196, "highest_NQR_line_MHz": 0.15}, "H20": {"Vzz_1e21_V_per_m2": 2.77, "asymmetry": 0.02, "isotope": "2H", "quadrupole_coupling_size_MHz": 0.191, "highest_NQR_line_MHz": 0.145}, "H21": {"Vzz_1e21_V_per_m2": 2.67, "asymmetry": 0.07, "isotope": "2H", "quadrupole_coupling_size_MHz": 0.185, "highest_NQR_line_MHz": 0.142}, "O1": {"Vzz_1e21_V_per_m2": -12.6, "asymmetry": 0.64, "isotope": "17O", "quadrupole_coupling_size_MHz": 7.82, "highest_NQR_line_MHz": 2.2}, "O2": {"Vzz_1e21_V_per_m2": -12.3, "asymmetry": 0.45, "isotope": "17O", "quadrupole_coupling_size_MHz": 7.63, "highest_NQR_line_MHz": 2.21}, "N": {"Vzz_1e21_V_per_m2": 3.11, "asymmetry": 0.53, "Vzz_axis": "towards a neighbouring C", "isotope": "14N", "quadrupole_coupling_size_MHz": 1.54, "highest_NQR_line_MHz": 1.36}}}, "structure": {"cell": {"a": 5.686, "b": 7.427, "c": 14.694, "alpha": 96.86, "beta": 90.53, "gamma": 103.53}, "sites": [["C", "2i", 0.0028, 0.4519, 0.1411], ["C", "2i", 0.0581, 0.9848, 0.6318], ["C", "2i", 0.0522, 0.5331, 0.7571], ["C", "2i", 0.0752, 0.0106, 0.187], ["C", "2i", 0.1258, 0.5877, 0.404], ["C", "2i", 0.1584, 0.0814, 0.7936], ["C", "2i", 0.1648, 0.5833, 0.3016], ["C", "2i", 0.2069, 0.666, 0.9198], ["C", "2i", 0.2231, 0.0768, 0.702], ["C", "2i", 0.1754, 0.1059, 0.3481], ["C", "2i", 0.241, 0.1043, 0.2572], ["C", "2i", 0.3449, 0.1893, 0.8657], ["C", "2i", 0.3469, 0.697, 0.4626], ["H", "2i", 0.0299, 0.3527, 0.5789], ["H", "2i", 0.1133, 0.9826, 0.5613], ["H", "2i", 0.0461, 0.5916, 0.1189], ["H", "2i", 0.077, 0.4442, 0.4206], ["H", "2i", 0.1027, 0.6733, 0.7361], ["H", "2i", 0.132, 0.01, 0.1169], ["H", "2i", 0.1136, 0.1984, 0.9778], ["H", "2i", 0.1634, 0.3966, 0.1296], ["H", "2i", 0.2086, 0.4721, 0.7455], ["H", "2i", 0.206, 0.726, 0.2834], ["H", "2i", 0.2501, 0.02, 0.9689], ["H", "2i", 0.316, 0.6922, 0.5357], ["H", "2i", 0.3237, 0.5269, 0.2849], ["H", "2i", 0.304, 0.1789, 0.4028], ["H", "2i", 0.4048, 0.1464, 0.6859], ["H", "2i", 0.3795, 0.3393, 0.8614], ["H", "2i", 0.3931, 0.8439, 0.4511], ["H", "2i", 0.4091, 0.2379, 1.0097], ["H", "2i", 0.4204, 0.1774, 0.24], ["H", "2i", 0.5047, 0.6399, 0.4461], ["H", "2i", 0.5169, 0.1495, 0.8553], ["O", "2i", 0.1649, 0.7817, 0.9854], ["O", "2i", 0.416, 0.645, 0.9037], ["N", "2i", 0.2747, 0.1597, 0.9603]], "relaxed_in": "r²SCAN+rVV10", "starting_structure": "a measured one from the Crystallography Open Database"}, "ground_state": {"method": "r²SCAN+rVV10", "program": "dft", "energy_above_hull_meV_per_atom": 86, "magnetic_order": "none"}, "notes_on_the_results": {"notes": ["By Löwdin's projections, N's p orbital along the axis of Vzz holds 1.26 electrons, and the two across it 1.43 each on average. These counts move charge from anions to cations, so they compare only between sites with like neighbours, and to about 0.03 electron. In our tests an imbalance of under 0.2 electron followed the gradient poorly.", "Where the asymmetry is near 1, Vzz's sign and axis say little.", "The remaining notes are on the crystal's structure and ground state.", "Its volume ends 7% smaller than in the measured structure from which it began. The calculation leaves out thermal and zero-point expansion."]}, "run_times": {"this_property": ["r²SCAN+rVV10 single point with electric field gradients (74 atoms, 72 k-points): 27 s on 16 vCPUs (Intel Xeon).", "r²SCAN+rVV10 single point (74 atoms, 72 k-points): 47 s on 16 vCPUs (AMD EPYC).", "Together these used 20 vCPU-minutes."]}}